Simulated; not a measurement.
{"formula": "Tl2BeSnS4", "space_group": "I-4", "property": "effective masses", "method": {"name": "r²SCAN+rVV10 without spin–orbit coupling or phonons, as the bare bands' conductivity masses, averaged over each edge's carriers at 300 K", "program": "The DFT code and BoltzTraP2 26.3.1", "known_error": "Without spin–orbit coupling, masses in compounds of Tl, Pb, Bi, Po or At can be far off, and in our tests on two lead chalcogenides were about four times the measured ones or more."}, "notes": ["A carrier's mass is the harmonic mean over directions.", "The distance to the next band is the least at one k-point, among the states within 0.1 eV of the edge.", "Spin–orbit coupling on its heavy atoms can change the masses markedly.", "Coordinates of k are in the reciprocal axes of the conventional cell.", "The remaining notes are on the crystal's structure and ground state.", "The gap in r²SCAN+rVV10 is typically 20 to 30% too narrow, by our tests.", "With spin–orbit coupling a gap in r²SCAN+rVV10 is usually too narrow, so it needn't be nearer the real one than the gap without."], "caution": "Some of these results are doubtful; see the notes after them.", "values": {"electron_mass_mₑ": 1.2, "electron_masses_by_direction_mₑ": {"in the ab plane": 1.3, "along c": 1.1}, "electron_density_of_states_mass_mₑ": 5.4, "effective_density_of_conduction_states_at_300_K_per_cm3": 3.1e+20, "conduction_bottom_at": "near k = (0.39, 0.33, 0.46)", "distance_to_the_next_conduction_band_eV": 0.26, "hole_mass_mₑ": 0.57, "hole_masses_by_direction_mₑ": {"in the ab plane": 0.54, "along c": 0.65}, "hole_density_of_states_mass_mₑ": 0.88, "effective_density_of_valence_states_at_300_K_per_cm3": 2.1e+19, "valence_top_at": "near k = (0, 0, 0.73)", "distance_to_the_next_valence_band_eV": 0.57}, "structure": {"cell": {"a": 6.933, "c": 8.106}, "sites": [["Tl", "2a", 0, 0, 0], ["Tl", "2c", 0, 0.5, 0.25], ["Be", "2b", 0, 0, 0.5], ["Sn", "2d", 0, 0.5, 0.75], ["S", "8g", 0.1513, 0.2328, 0.6098]], "relaxed_in": "r²SCAN+rVV10", "starting_structure": "a calculated one from the Alexandria database"}, "ground_state": {"method": "r²SCAN+rVV10", "program": "dft", "energy_above_hull_meV_per_atom": 73, "magnetic_order": "none"}, "notes_on_the_results": {"notes": ["HSE06 puts the conduction bottom near k = (0.03, 0.46, 0.03), so the electrons' masses may differ from these."]}, "run_times": {"this_property": ["r²SCAN+rVV10 single point with band energies, 2 runs (8 atoms, 4×4×4 k-mesh): 11 s (bands at 1 k-point) and 19 s (bands at 46 k-points) on 4 vCPUs (Intel Xeon).", "r²SCAN+rVV10 single point with band energies, 5 runs (8 atoms, 4×4×4 k-mesh): from 11 s (bands at 290 k-points) to 24 s (bands at 320 k-points) on 16 vCPUs (Intel Xeon), summing to 73 s.", "BoltzTraP2, band interpolation and Boltzmann transport (8 atoms, 4 bands, 823 irreducible k-points): 32 s on 4 vCPUs (AMD EPYC).", "Together these used 24 vCPU-minutes."]}}